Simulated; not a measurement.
{"formula": "MgPd6Ag5", "space_group": "Cmmm", "property": "plasma frequency and Fermi velocity", "method": {"name": "r²SCAN", "program": "The DFT code and BoltzTraP2 26.3.1", "known_error": "In our tests on 28 metals, its plasma frequencies missed the measured ones by 13% in the median and were mostly too high, most of all in the magnets Fe and FeSn, at 1.7 and 2.6 times the measured."}, "notes": ["BoltzTraP2 interpolated the bands from 10080 irreducible k-points. The sums over the Fermi surface are at 300 K, without spin–orbit coupling. The plasma frequency is Drude's, unscreened. All electrons are taken to have one mean free path λ, which isn't calculated. Correlations that make electrons heavier are left out."], "structure": {"cell": {"a": 4.053, "b": 12.138, "c": 7.772}, "sites": [["Mg", "2a", 0, 0, 0], ["Pd", "4l", 0, 0.5, 0.2433], ["Pd", "8n", 0, 0.1652, 0.2476], ["Ag", "2d", 0, 0, 0.5], ["Ag", "4i", 0, 0.332, 0], ["Ag", "4j", 0, 0.334, 0.5]], "relaxed_in": "r²SCAN", "starting_structure": "a calculated one from the Alexandria database"}, "values": {"plasma_frequency_eV": 5.98, "rms_fermi_velocity_1e5_m_per_s": 7.57, "resistivity_times_mean_free_path_1e-16_ohm_m2": 11.6, "lowest_plasma_frequency_eV": 5.58, "highest_plasma_frequency_eV": 6.18, "resistivity_times_mean_free_path_along_best_axis_1e-16_ohm_m2": 10.4, "resistivity_times_mean_free_path_along_worst_axis_1e-16_ohm_m2": 15.1}, "ground_state": {"method": "r²SCAN", "program": "dft", "energy_above_hull_meV_per_atom": 19, "magnetic_order": "none"}, "notes_on_the_results": {"notes": ["The plasma frequency is 6.18 eV along a, 6.17 along b and 5.58 along c, with a root mean square of 5.98. On their own k-mesh, these sums have 0.38 states per eV and atom at the Fermi level.", "The resistivity times λ is 10.4 × 10⁻¹⁶ Ω m² along a, 10.4 along b and 15.1 along c, with a harmonic mean of 11.6."]}, "run_times": {"this_property": ["r²SCAN single point with band energies, 28 runs (12 atoms, 240 k-points): from 9 s (bands at 81 k-points) to 79 s (bands at 775 k-points) on 16 vCPUs, summing to 17 min.", "BoltzTraP2, band interpolation and Boltzmann transport, 4 runs (12 atoms, 7 bands): from 10 s (81 irreducible k-points) to 14 s (1,254 irreducible k-points) on 4 vCPUs (AMD EPYC), summing to 47 s.", "BoltzTraP2, band interpolation and Boltzmann transport, 2 runs (12 atoms, 7 bands): 44 s (3,474 irreducible k-points) and 6.8 min (10,080 irreducible k-points) on 32 vCPUs.", "Together these used 8.5 vCPU-hours."]}}